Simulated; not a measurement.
{"formula": "Cu2MnSnSe4", "space_group": "I-42m", "property": "surface energy and band edges", "of": {"face": "(1 1 0)", "terminations": ["0.5 Se (out of Cu2Se2), with MnSnSe2 at 2.01 Å beneath it as cut", "Cu2Se1.5 (out of Cu2Se2), with MnSnSe2 at 2.03 Å beneath it as cut"]}, "method": {"name": "r²SCAN on a slab, with HSE06 for the band edges that are marked so", "program": "dft", "known_error": "Magnets with a gap are untested, and on ten faces of other crystals ionisation energies were on average 0.8 eV too low in r²SCAN and 0.4 eV off in HSE06, and up to 1.7 and 1.1 too low."}, "notes": ["The slab was started in the crystal's magnetic order, and no other was tried at the face.", "The band edges given are the crystal's own.", "The surface stress is rough: in our test on one face of a metal, it went from 0.8 to 1.9 N/m with the mesh and the thickness.", "The moments are sizes, for each element's outermost atoms, however deep those lie. Each is within a sphere whose radius is about 0.4 of its atom's shortest bond, so a change in that bond at the face changes the value by that alone.", "The cut shares one plane's atoms unevenly between the two sides, and a face that ends in a whole plane can have very different values.", "The cut breaks 6.5 Cu–Se (2.42 Å), 3.2 Sn–Se (2.58 Å) and 1.1 Mn–Se (2.54 Å) bonds per nm², for the two new faces together.", "The slab's two sides differ, so its energy and stress are their means, and any pair of numbers is in the order of the terminations.", "The slab's atoms weren't shaken in DFT, so any distortion that orders the orbitals at the face may have been missed. In our tests with a U on six faces whose ions have a choice of orbitals, shaking lowered two surface energies, by 12 and 23%.", "The slab is bare and stoichiometric. A learned potential (PET-OMat) chose its cut and starting positions, from which r²SCAN relaxed it, with its middle held. A reconstruction may have been missed.", "The values leave out spin–orbit coupling.", "The remaining notes are on the crystal's structure and ground state.", "r²SCAN can choose the wrong magnetic order, or give one to a crystal that really has none."], "caution": "Some of these results are doubtful; see the notes after them.", "values": {"mean_surface_energy_J_per_m2": 0.52, "ionisation_energy_eV": [5.4, 5.51], "electron_affinity_eV": [5.24, 5.35], "ionisation_energy_hse06_eV": [5.69, 6.04], "electron_affinity_hse06_eV": [4.84, 5.18], "work_function_eV": [5.42, 5.53], "mean_tensile_surface_stress_averaged_over_directions_N_per_m": 0.7, "outer_atoms_move_out_from_slab_middle_A": [{"Se": -0.53}, {"Se": {"least": -0.11, "greatest": 0.42}, "Cu": {"least": -0.91, "greatest": -0.64}}], "moment_within_spheres_of_topmost_atoms_μB": [{"Mn": 4.17}, {"Mn": 4.17}], "their_moment_within_spheres_in_the_crystal_μB": [{"Mn": 4.26}, {"Mn": 4.26}]}, "structure": {"cell": {"a": 5.764, "c": 11.408}, "sites": [["Cu", "4d", 0, 0.5, 0.25], ["Mn", "2a", 0, 0, 0], ["Sn", "2b", 0, 0, 0.5], ["Se", "8i", 0.2468, 0.2468, 0.1362]], "relaxed_in": "r²SCAN", "starting_structure": "a calculated one from the Materials Project", "slab": {"atoms": 80, "thickness_A": 20.4, "surface_cell": {"a": 7.01, "b": 13.49, "gamma": 79.5}}}, "ground_state": {"method": "r²SCAN", "program": "dft", "energy_above_hull_meV_per_atom": 12, "magnetic_order": "antiferromagnetic"}, "notes_on_the_results": {"notes": ["Relaxing forms new Sn–Se bonds of 2.54 Å in place of severed ones.", "It moves Se atoms by up to 2.2 Å, so the values are of a face that has rearranged, and may no longer end as it was cut.", "The slab has no gap. That may be because its faces have states of their own or charge passes between them, but also because its d or f electrons have filled other orbitals than in the crystal, so all its values are doubtful.", "HSE06 was run on a mesh that is coarse for a slab with no gap, so its band edges are less sure.", "Another cut of this face gives 0.45 J/m², as the mean of its two sides.", "The remaining notes are on the crystal's structure and ground state.", "The ground state's band edges weren't searched for again with spin–orbit coupling, so its gap with that may be too wide.", "Calculated moments can open a gap as narrow as this crystal's in one that is really a metal, as r²SCAN's do in TaSe₂, though a real gap may also be wider."]}, "run_times": {"this_property": ["The learned potential PET-OMat, first guess at the structure, which DFT may not use (16 atoms): 9 s on 4 vCPUs (AMD EPYC).", "The learned potential PET-OMat, screening and relaxations of candidate slabs, 4 runs (at most 96 atoms): from 65 s (1 face) to 5.4 min (13 faces) on 16 vCPUs, summing to 9.2 min.", "r²SCAN relaxation in a fixed cell, 18 runs (spin-polarised, cell with vacuum): from 52 s (32 atoms, 8 k-points, 4 steps) to 16 min (96 atoms, 14 k-points, 8 steps) on 16 vCPUs (AMD EPYC), summing to 1.7 h.", "r²SCAN relaxation in a fixed cell (96 atoms, 16 k-points, spin-polarised, cell with vacuum, 6 steps): 8.6 min on 32 vCPUs (AMD EPYC).", "r²SCAN single point, 38 runs (spin-polarised): from 22 s (32 atoms, 6 k-points, cell with vacuum) to 28 min (80 atoms, 40 k-points, cell with vacuum) on 16 vCPUs (AMD EPYC), summing to 3.0 h.", "r²SCAN single point, 3 runs (96 atoms, spin-polarised, cell with vacuum): from 8.7 min to 17 min (both of those: 30 k-points) on 32 vCPUs, summing to 37 min.", "r²SCAN single point with band energies, 3 runs (spin-polarised): from 14 s (16 atoms, 64 k-points, bands at 1 k-point) to 3.5 min (48 atoms, 15 k-points, bands at 18 k-points, cell with vacuum) on 16 vCPUs (AMD EPYC), summing to 6.5 min.", "r²SCAN single point with band energies (16 atoms, 25 k-points, bands at 1 k-point, spin-polarised): 19 s on 4 vCPUs (AMD EPYC).", "HSE06 single point with band energies, 3 runs (16 atoms, 25 k-points, spin-polarised): from 58 s (bands at 1 k-point) to 87 s (bands at 5 k-points) on 16 vCPUs (AMD EPYC), summing to 3.4 min.", "PBEsol+U single point, 2 runs (16 atoms, 15 k-points, spin-polarised): 13 to 14 s each on 4 vCPUs (AMD EPYC).", "PBEsol+U search for the lowest filling of the orbitals (16 atoms, 15 k-points, spin-polarised, light settings): 15 s on 4 vCPUs (AMD EPYC).", "HSE06 single point, 6 runs (spin-polarised, cell with vacuum): from 4.3 min (32 atoms, 6 k-points) to 21 min (64 atoms, 4 k-points) on 16 vCPUs (AMD EPYC), summing to 73 min.", "HSE06 single point (48 atoms, 6 k-points, spin-polarised, cell with vacuum): 7.3 min on 32 vCPUs (AMD EPYC).", "Together these used 128 vCPU-hours.", "These runs were for 8 cuts of its faces together."]}}